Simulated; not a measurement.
{"formula": "Rb5OsO6", "space_group": "C2/m", "property": "Mössbauer parameters", "of": {"nucleus": "189Os"}, "method": {"name": "r²SCAN", "program": "dft", "known_error": "These runs use the DFT code's usual PAW data, as the ground state did."}, "notes": ["The parameters are for atoms at rest. Velocities are for the γ ray of 36.2 keV. The coupling is eQVzz, for the ground level's tabulated quadrupole moment Q of +860 mb (Stone, IAEA, INDC(NDS)-0833, 2021).", "The hyperfine field rests on the calculated magnetic order, leaves out its orbital and dipolar parts, which can be as large, and isn't given as a value. It has hardly been tested at this nucleus, and may be several times off.", "The isomer shift is against a source of ¹⁸⁹Ir, from the density at the nucleus by a straight line that is fitted to the measured shifts of 5 sites. So few sites, none of them in an alloy, make the known error itself unsure, and three of them are complex ions, which we calculated in salts of our own choice. We haven't compared this nucleus's calculated couplings with measured ones.", "Spin–orbit coupling is left out, which can move the gradients at and beside Os. In our tests it moved some heavy elements' by next to nothing, and Bi's in Bi₂Se₃ by over half.", "The gradients are those of the magnetic state, whose order, uneven filling of the orbitals or slight distortion can give a site a gradient or an asymmetry that the structure's symmetry forbids.", "The gradient at Os depends on how its open d shell is filled, which spin–orbit coupling, left out here, can change. In our tests on four salts of Fe with nearly degenerate d orbitals, the splittings were mostly 1.6 to 3 times too large.", "The remaining notes are on the crystal's structure and ground state.", "The magnetic orders were compared without spin–orbit coupling, which is strong on Os, and can change which is lowest.", "r²SCAN can choose the wrong magnetic order, or give one to a crystal that really has none."], "caution": "The crystal's structure or ground state is in some doubt; see the notes after the results.", "structure": {"cell": {"a": 6.639, "b": 11.376, "c": 6.432, "beta": 110.72}, "sites": [["Rb", "2a", 0, 0, 0], ["Rb", "4g", 0, 0.334, 0], ["Rb", "4h", 0, 0.1666, 0.5], ["Os", "2d", 0, 0.5, 0.5], ["O", "4i", 0.3258, 0, 0.6845], ["O", "8j", 0.179, 0.3822, 0.6837]], "relaxed_in": "r²SCAN", "starting_structure": "a calculated one, made by putting other elements into a structure from the Materials Project or the Crystallography Open Database and relaxing it with the learned potential PET-OMat"}, "values": {"sites": {"Os": {"isomer_shift_mm_per_s": -1.63, "quadrupole_coupling_mm_per_s": 14.07, "Vzz_1e21_V_per_m2": 19.8, "asymmetry": 0.09, "Vzz_axis": "towards a neighbouring O", "contact_hyperfine_field_T": null}}}, "ground_state": {"method": "r²SCAN", "program": "dft", "energy_above_hull_meV_per_atom": 0, "magnetic_order": "ferromagnetic", "kind_of_order_is_decided_in_this_method": false}, "notes_on_the_results": {"notes": ["At Os the calculation gives a contact hyperfine field of −34.3 T, counted as positive along the crystal's net spin moment.", "By Löwdin's projections in the DFT code, Os's d orbitals hold 5.50 electrons, and dxy + dx²−y² − (dxz + dyz)/2 − dz² is +0.38, with z along the axis of Vzz. These counts move charge from anions to cations, so they compare only between sites with like neighbours, and to about 0.03 electron. A positive imbalance makes Vzz more positive, but uneven p orbitals, which aren't counted, often outweigh it.", "The remaining notes are on the crystal's structure and ground state.", "A distortion to a lower symmetry strains the crystal by up to 0.3% and shifts atoms by up to 0.03 Å, which is averaged out in the structure that is given.", "Without a U, the gap in r²SCAN of a compound with moments on an open d shell can be several times too narrow."]}, "run_times": {"this_property": ["r²SCAN single point with electric field gradients (24 atoms, 256 k-points, spin-polarised): 1.9 min on 16 vCPUs (Intel Xeon).", "r²SCAN single point (24 atoms, 256 k-points, spin-polarised): 3.6 min on 16 vCPUs (Intel Xeon).", "Together these used 88 vCPU-minutes."]}}